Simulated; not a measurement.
{"material": "amorphous Ge₂₃Sn₁₄Si₆Te₅₇", "nominal_atomic_percent": {"Ge": 23.0, "Si": 6.0, "Sn": 14.0, "Te": 57.0}, "how_its_cells_were_made": "A learned potential (a NEP) cooled 6 melts of about 100 atoms (starting temperature 1200 K) at 0.7 K/ps, under 0.3 GPa, and another, PET-MAD, annealed them. VASP, in r²SCAN+rVV10 without spin, then relaxed each glass's atoms and volume at 0 K. The melts were cooled under a load, which was chosen to bring six trial glasses near their measured densities. So fast a quench leaves more disorder than a real glass has, and the composition may really crystallise or unmix.", "remarks": ["Some of these results are doubtful; see the notes after them."], "cell": "Number 4 of 5. One cell's values scatter about the glass's.", "atoms_in_the_cell": {"Ge": 23, "Si": 6, "Sn": 14, "Te": 57}, "structure": {"method": "A learned potential's quench, last relaxed in r²SCAN+rVV10 by our DFT code.", "cubic_cell_side_angstrom": 14.817, "positions_angstrom": {"Ge": [[13.53, 3.01, 1.09], [8.81, 0.14, 9.79], [0.43, 7.86, 10.28], [10.22, 14.03, 6.22], [11.36, 2.83, 8.16], [5.41, 10.17, 11.53], [6.39, 13.96, 6.4], [13.83, 13.28, 5.87], [1.81, 1.35, 14.45], [3.08, 9.89, 8.27], [3.06, 12.78, 13.63], [3.57, 2.53, 7.6], [12.06, 9.41, 11.62], [11.15, 12.95, 2.76], [14.52, 2.55, 4.88], [2.68, 0.57, 6.15], [4.16, 6.68, 1.75], [14.19, 5.41, 6.84], [7.6, 6.01, 1.69], [8.66, 13.29, 2.71], [11.05, 13.61, 10.46], [11.57, 8.25, 7.88], [6.28, 9.36, 4.43]], "Si": [[3.34, 9.24, 12.32], [2.49, 12.92, 5.82], [7.88, 3.41, 12.05], [11.11, 6.3, 9.14], [10.79, 4.72, 1.75], [11.55, 12.32, 13.93]], "Sn": [[9.3, 7.04, 5.22], [1.7, 0.85, 10.42], [5.01, 5.06, 13.35], [2.85, 3.11, 2.37], [14.62, 10.35, 4.64], [14.61, 10.41, 14.57], [6.03, 0.36, 13.32], [12.11, 1.16, 13.01], [4.87, 12.29, 2.71], [11.86, 5.43, 12.68], [11.78, 8.59, 2.16], [4.15, 6.11, 9.36], [9.41, 10.99, 10.35], [4.02, 6.14, 5.44]], "Te": [[13.05, 11.96, 11.9], [11.65, 0.21, 4.29], [1.52, 4.41, 4.77], [12.95, 13.42, 0.92], [2.79, 6.81, 12.0], [5.53, 4.03, 7.02], [2.88, 10.28, 14.64], [3.97, 14.32, 0.73], [4.66, 12.75, 11.48], [12.98, 0.68, 10.27], [0.09, 0.83, 6.87], [3.98, 0.08, 8.53], [9.01, 1.27, 7.3], [7.3, 12.05, 0.98], [2.03, 7.4, 7.69], [0.11, 1.29, 2.53], [0.75, 13.97, 13.17], [7.69, 10.0, 12.61], [0.9, 12.14, 7.6], [2.17, 5.41, 0.64], [6.72, 1.75, 10.5], [11.62, 10.77, 4.17], [9.76, 13.9, 13.1], [7.2, 3.03, 14.45], [9.87, 6.24, 14.79], [1.52, 12.61, 3.53], [10.33, 3.06, 11.49], [5.38, 4.78, 3.11], [8.36, 12.36, 5.22], [12.27, 3.7, 5.63], [9.17, 4.5, 3.67], [1.7, 10.33, 10.74], [13.33, 9.65, 9.17], [9.3, 9.46, 7.77], [3.58, 1.97, 12.47], [14.77, 8.77, 2.16], [5.56, 9.0, 9.22], [1.87, 3.66, 9.16], [8.23, 8.48, 2.76], [9.47, 4.87, 7.9], [4.7, 11.78, 6.22], [10.73, 10.05, 14.6], [7.06, 5.64, 11.23], [6.52, 7.37, 6.3], [14.59, 3.16, 13.51], [7.38, 12.76, 9.2], [13.28, 5.12, 9.57], [7.97, 0.99, 2.98], [13.19, 5.36, 2.18], [5.82, 7.53, 14.73], [5.48, 0.25, 3.93], [10.98, 2.32, 0.93], [12.81, 7.58, 5.7], [3.79, 8.71, 3.4], [10.01, 7.28, 11.21], [13.99, 7.97, 12.92], [11.87, 12.7, 7.7]]}}, "density": {"method": "The volume that VASP's r²SCAN+rVV10 gave after the learned potential's quench.", "known_error": "It was about 4% under the measured density in 32 chalcogenide glasses and films.", "g_per_cm3": 5.5}, "thermal_conductivity": {"method": "Calculated by the harmonic theory of Allen and Feldman, in r²SCAN+rVV10 without spin, by our plane-wave PAW DFT code. That relaxed the cell's atoms again at its volume, to 0.003 eV/Å, and found its force constants by perturbation theory, at 300 eV and Γ. They were interpolated to 4×4×4 wavevectors. The long-ranged forces of the Born charges are left out in this cell, where the filled and empty levels at that k-point, which may be a defect's, lie within 0.5 eV, and the levels there are smeared by 0.05 eV. A mode's diffusivity sums its couplings to the others by the heat flux, and we gave that sum's delta function a Gaussian's standard deviation of 0.3 meV, which is four spacings of the lower half of the modes. The modes have Bose–Einstein statistics, and the structure is frozen at every temperature. Anharmonicity, the long free paths of sound waves, any electrons' heat and a film's interfaces are left out.", "known_error": "It usually reads low, and it failed its check on changes. For about 35 chalcogenide glasses and films at room temperature, it gave a median of about 0.75 of the measured value, and 0.6 to 1.15 for eight in ten. Most bulk selenides read about 0.7, as did Ge₂Sb₂Te₅, the best-measured film, while one laboratory's films and two Te-rich glasses mostly read high. It followed the changes among bulk Ge–Ga–Se glasses, but among like tellurides it did worse than assuming none. Other temperatures are unchecked, and many such glasses soften or crystallise below 600 K.", "at_300_k_w_per_m_k": 0.146, "along_x_y_and_z_at_300_k_w_per_m_k": [0.154, 0.137, 0.148], "by_temperature_w_per_m_k": {"100 K": 0.138, "150 K": 0.143, "200 K": 0.145, "250 K": 0.146, "300 K": 0.146, "400 K": 0.147, "500 K": 0.147, "600 K": 0.147}}, "notes_on_the_results": {"remarks": ["1 of the 6 melts ended with crystallites or stacked layers, and is left out."]}, "run_times": ["r²SCAN+rVV10 relaxation, perturbation theory and Allen–Feldman sums in our DFT code (100 atoms): 1,111 s on 16 vCPUs (AMD EPYC)."]}